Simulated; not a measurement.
{"formula": "MnCu4In", "space_group": "P6_3mc", "property": "phonon-limited electrical resistivity", "method": {"name": "Harmonic phonons and their coupling to each spin's electrons by linear response in PBEsol, without spin–orbit coupling, and then the Boltzmann equation with the spins held in the ground state's order, whose result our own script scales to the converged plasma energies", "program": "dft", "known_error": "It leaves out magnons and disorder of the spins, and in our tests it gave 0.24 to 0.79 times the measured resistivities of seven magnets that are ordered at 300 K, and Fe's current a polarisation of 21%, against 77% measured in a film (arXiv:2412.20531)."}, "notes": ["The mesh of phonons stands for a supercell 15 Å wide.", "The resistivity that is given without an axis is the inverse of the conductivity's mean over directions, any mean free path is a mean too, and each plasma energy a root mean square.", "Magnons and disorder of the spins are left out. They add to the resistivity and mix the two spins' currents, the more so the nearer the ordering temperature is, which isn't calculated here.", "A magnet's phonons are interpolated plainly, with no correction from the mesh for the Fermi surface, which can put λ a fifth or more off.", "These numbers are for spins that are held in order, which can itself make directions differ. If the real crystal orders only below 300 K, or not at all, then at 300 K its current isn't polarised, and any disordered moments may scatter more than the phonons do.", "It's in PBEsol since we don't run r²SCAN's linear response on magnets.", "The remaining notes are on the crystal's structure and ground state.", "r²SCAN can give a metal moments that are too large, or that the real one lacks, and can choose the wrong order."], "caution": "Some of these results are doubtful; see the notes after them.", "values": {"resistivity_300K_microohm_cm": 18, "resistivity_by_axis_300K_microohm_cm": {"a": 16, "c": 26}, "current_weighted_mean_free_path_300K_nm": 12, "currents_spin_polarisation_towards_the_majority_percent": 67, "largest_size_of_that_polarisation_along_any_direction_percent": 70, "carriers_by_spin": {"majority": {"plasma_energy_eV": 4.2, "states_at_fermi_level_per_eV_per_atom": 0.18, "electron_phonon_coupling_lambda": 0.32, "transport_electron_phonon_coupling": 0.32}, "minority": {"plasma_energy_eV": 1.0, "states_at_fermi_level_per_eV_per_atom": 0.062, "electron_phonon_coupling_lambda": 0.089, "transport_electron_phonon_coupling": 0.094}}}, "structure": {"cell": {"a": 4.91, "c": 7.886}, "sites": [["Mn", "2b", "1/3", "2/3", 0], ["Cu", "2a", 0, 0, 0.0642], ["Cu", "6c", 0.1694, 0.8306, 0.3143], ["In", "2b", "1/3", "2/3", 0.6263]], "relaxed_in": "r²SCAN", "starting_structure": "a calculated one from the Materials Project"}, "measured": ["The measured Curie temperature is 540 K (Provino et al., Acta Materialia, 2013)."], "ground_state": {"method": "r²SCAN", "program": "dft", "energy_above_hull_meV_per_atom": 0, "magnetic_order": "ferromagnetic"}, "notes_on_the_results": {"notes": ["The values aren't for the structure given, but for the one to which it relaxes again in PBEsol, where its volume is 2.5% smaller. The moments within its atoms' spheres are 6% below the ground state's, and its net moment is 4.15 μB per formula unit, against the ground state's 4.27.", "The current is shared between the spins by Ziman's formula, as if only phonons scattered, and no collision flipped a spin. Its polarisation is then +67% in the mean over directions, and runs from +57% to +70% with the direction.", "Any mean free path isn't scaled to the converged plasma energies, and its convergence wasn't checked. With an eighth of the points on the mesh for the Fermi surface, the resistivity differs by up to 3%. For a spin that carries much of the current, the density of states on the mesh for the Fermi surface is 3% above the converged one, so λ is probably about as much too high. The phonons' own mesh wasn't refined. At q = (0.5, 0, 0) and q = (0.5, 0, 0.5) in the reciprocal axes of the cell that is given, where a distortion would double the primitive cell, the phonons are merely interpolated, so an instability there could be missed."]}, "run_times": {"this_property": ["PBEsol single point, 2 runs (12 atoms, spin-polarised): 16 s (75 k-points) and 84 s (700 k-points) on 4 vCPUs (Intel Xeon).", "PBEsol relaxation (12 atoms, 320 k-points, spin-polarised, 5 steps): 18 s on 16 vCPUs (AMD EPYC).", "PBEsol DFPT electron–phonon coupling with its ground state and Boltzmann resistivity (12 atoms, 144 k-points, 18-point q-mesh, 3,888-point fine k- and q-mesh, spin-polarised): 2.4 h on 60 vCPUs (Intel Xeon).", "Together these used 141 vCPU-hours."]}}